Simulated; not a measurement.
{"formula": "CaFeB4", "space_group": "Cmmm", "property": "magnetic moments under pressure", "method": {"name": "r²SCAN, from cells of slightly less and more volume with the shape and atoms relaxed, at 0 K", "program": "dft", "known_error": "In our tests of r²SCAN on three strongly magnetic metals, the net moment's fall with pressure was within 12% of the measured one in two of them, but three times too small in YFe₂, and in 29 crystals whose d ln m/d ln V was 1 or more, another meta-GGA found no magnetic order in half, and typically differed by a factor of two in the rest."}, "notes": ["The remaining notes are on the crystal's structure and ground state.", "r²SCAN puts the magnetic metals Cr, Fe and Co too low in energy beside many of their compounds, so one that has been made can seem unstable, most of all where that element is among its competing phases.", "r²SCAN can give a metal moments that are too large, or that the real one lacks, and can choose the wrong order."], "structure": {"cell": {"a": 7.267, "b": 9.352, "c": 3.326}, "sites": [["Ca", "4i", 0, 0.1982, 0], ["Fe", "4g", 0.3349, 0, 0], ["B", "4h", 0.1346, 0, 0.5], ["B", "4j", 0, 0.4094, 0.5], ["B", "8q", 0.2213, 0.3449, 0.5]], "relaxed_in": "r²SCAN", "starting_structure": "a calculated one, made by putting other elements into a structure from the Materials Project or the Crystallography Open Database and relaxing it with the learned potential PET-OMat"}, "values": {"log_moment_slope_with_log_volume": 2.36, "hydrostatic_bulk_modulus_GPa": 179}, "ground_state": {"method": "r²SCAN", "program": "dft", "energy_above_hull_meV_per_atom": 51, "magnetic_order": "antiferromagnetic"}, "notes_on_the_results": {"notes": ["With 2% less and more volume (steps of 0.02 in ln V), and the shape and atoms relaxed, in the same magnetic order, the pressure changes by +3.75 and −3.42 GPa, which is a bulk modulus of 179 GPa. Each 1% of volume changes a by 0.32%, b by 0.29% and c by 0.40%.", "The integral of the spin density's size, which is 0.26 μB per atom, changes by −4.51% when squeezed and by +4.92% when stretched, so d ln m/d ln V is 2.36."]}, "run_times": {"this_property": ["r²SCAN relaxation in a fixed cell, 6 runs (24 atoms, 392 k-points, spin-polarised): from 24 s (1 step) to 44 s (5 steps) on 16 vCPUs (AMD EPYC), summing to 3.5 min."]}}